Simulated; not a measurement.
{"series": "Ge on B in BAs", "what_changes": "the dopant's concentration, and with it the shape of its ordered array", "about": "These values are gathered from the members' own records, and the series may have further members that aren't given here. A pair of members is compared in the methods that have both. The methods disagree on it if two put it in opposite orders, each by more than any stated margin, and it's otherwise too close to tell if one is within that margin. Signs are counted likewise. A percentage is null where the mean size is within the margin. Agreement between methods doesn't show that they're right.", "quantities": [{"quantity": "free electrons for each dopant, with holes negative", "methods_and_checks": ["Plane-wave PAW calculations in VASP 6.6.1 (our patched build) of ordered supercells with the undoped lattice, on r²SCAN's structures (with rVV10 in a layered host), with no spin–orbit coupling. Our own script unfolds their bands onto the host's."], "members": [{"member": "1.56% of the B sites (5.7×10²⁰ cm⁻³)", "note": "In TASK it mixes so much with the band that its mass is rough.", "HSE06": 1.0, "r²SCAN": 1.0, "TASK": 1.0, "LAK": 1.0}, {"member": "3.12% of the B sites (1.1×10²¹ cm⁻³)", "HSE06": 1.0, "r²SCAN": 1.0, "TASK": 1.0, "LAK": 1.0}, {"member": "6.25% of the B sites (2.3×10²¹ cm⁻³)", "note": "In HSE06, r²SCAN, TASK and LAK its effect on the Fermi level is uncertain.", "HSE06": 1.0, "r²SCAN": 1.0, "TASK": 1.0, "LAK": 1.0}], "agreement": {"margin": 0.15, "all methods": {"on_each_member's_sign": {"agree": 3, "disagree": 0}, "on_each_pair's_order": {"agree": 0, "disagree": 0, "too_close_to_tell": 3}}, "r²SCAN against HSE06": {"on_each_member's_sign": {"agree": 3, "disagree": 0}, "on_each_pair's_order": {"agree": 0, "disagree": 0, "too_close_to_tell": 3}, "mean_difference": 0.0, "mean_absolute_difference_as_percent_of_the_mean_size": 0.0, "mean_absolute_difference_in_changes_between_members_as_percent_of_their_mean_size": null}, "TASK against HSE06": {"on_each_member's_sign": {"agree": 3, "disagree": 0}, "on_each_pair's_order": {"agree": 0, "disagree": 0, "too_close_to_tell": 3}, "mean_difference": 0.0, "mean_absolute_difference_as_percent_of_the_mean_size": 0.0, "mean_absolute_difference_in_changes_between_members_as_percent_of_their_mean_size": null}, "LAK against HSE06": {"on_each_member's_sign": {"agree": 3, "disagree": 0}, "on_each_pair's_order": {"agree": 0, "disagree": 0, "too_close_to_tell": 3}, "mean_difference": 0.0, "mean_absolute_difference_as_percent_of_the_mean_size": 0.0, "mean_absolute_difference_in_changes_between_members_as_percent_of_their_mean_size": null}}}, {"quantity": "the change in the gap between the host's band edges, at the undoped lattice, in eV", "methods_and_checks": ["Plane-wave PAW calculations in VASP 6.6.1 (our patched build) of ordered supercells with the undoped lattice, on r²SCAN's structures (with rVV10 in a layered host), with no spin–orbit coupling. Our own script unfolds their bands onto the host's. None of these functionals has the carriers' dynamical screening, which narrows a real doped crystal's gap, and only the hybrid has part of their exchange. The gap's narrowing by carriers missed our check: for Si in β-Ga₂O₃ and Zn in GaAs, HSE06 gave only about 12% of that inferred from measurements, and the meta-GGAs about 5%. For 11 isovalent dopants in tetrahedral hosts and In₂O₃, HSE06's change of gap, with the lattice free, always had the measured sign, and a median error of 0.02 eV, or 18% (15 to 34% in the meta-GGAs). It missed our check on the differences between one host's dopants. The array's shape matters. For 147 dopants in two shapes of cell, scaled to one concentration, r²SCAN's change of gap differed by a median of 0.012 eV (28% of it), and for one in ten by over 0.04 eV, or more than its own size. The edges are the host's own, at Γ and at 0.80 of the way from Γ to X, and each is the mean of any states that the dopant splits, at one k-point of the cell. Its own states, a split-off one or another valley may lie further into the gap."], "members": [{"member": "1.56% of the B sites (5.7×10²⁰ cm⁻³)", "note": "In TASK it mixes so much with the band that its mass is rough.", "HSE06": -0.063, "r²SCAN": -0.046, "TASK": -0.053, "LAK": -0.05}, {"member": "3.12% of the B sites (1.1×10²¹ cm⁻³)", "HSE06": -0.104, "r²SCAN": -0.078, "TASK": -0.092, "LAK": -0.086}, {"member": "6.25% of the B sites (2.3×10²¹ cm⁻³)", "note": "In HSE06, r²SCAN, TASK and LAK its effect on the Fermi level is uncertain.", "HSE06": -0.206, "r²SCAN": -0.148, "TASK": -0.176, "LAK": -0.165}], "agreement": {"margin": 0.01, "all methods": {"on_each_member's_sign": {"agree": 3, "disagree": 0}, "on_each_pair's_order": {"agree": 3, "disagree": 0}}, "r²SCAN against HSE06": {"on_each_member's_sign": {"agree": 3, "disagree": 0}, "on_each_pair's_order": {"agree": 3, "disagree": 0}, "mean_difference": 0.0337, "mean_absolute_difference_as_percent_of_the_mean_size": 27.1, "mean_absolute_difference_in_changes_between_members_as_percent_of_their_mean_size": 28.7}, "TASK against HSE06": {"on_each_member's_sign": {"agree": 3, "disagree": 0}, "on_each_pair's_order": {"agree": 3, "disagree": 0}, "mean_difference": 0.0173, "mean_absolute_difference_as_percent_of_the_mean_size": 13.9, "mean_absolute_difference_in_changes_between_members_as_percent_of_their_mean_size": 14.0}, "LAK against HSE06": {"on_each_member's_sign": {"agree": 3, "disagree": 0}, "on_each_pair's_order": {"agree": 3, "disagree": 0}, "mean_difference": 0.024, "mean_absolute_difference_as_percent_of_the_mean_size": 19.3, "mean_absolute_difference_in_changes_between_members_as_percent_of_their_mean_size": 19.6}}}, {"quantity": "the change in the gap once the lattice is free, in eV", "methods_and_checks": ["Plane-wave PAW calculations in VASP 6.6.1 (our patched build) of ordered supercells with the undoped lattice, on r²SCAN's structures (with rVV10 in a layered host), with no spin–orbit coupling. Our own script unfolds their bands onto the host's. None of these functionals has the carriers' dynamical screening, which narrows a real doped crystal's gap, and only the hybrid has part of their exchange. The gap's narrowing by carriers missed our check: for Si in β-Ga₂O₃ and Zn in GaAs, HSE06 gave only about 12% of that inferred from measurements, and the meta-GGAs about 5%. For 11 isovalent dopants in tetrahedral hosts and In₂O₃, HSE06's change of gap, with the lattice free, always had the measured sign, and a median error of 0.02 eV, or 18% (15 to 34% in the meta-GGAs). It missed our check on the differences between one host's dopants. The array's shape matters. For 147 dopants in two shapes of cell, scaled to one concentration, r²SCAN's change of gap differed by a median of 0.012 eV (28% of it), and for one in ten by over 0.04 eV, or more than its own size. The edges are the host's own, at Γ and at 0.80 of the way from Γ to X, and each is the mean of any states that the dopant splits, at one k-point of the cell. Its own states, a split-off one or another valley may lie further into the gap. To that is added the undoped host's change of gap, in r²SCAN, under the strain that would free the doped cell."], "members": [{"member": "1.56% of the B sites (5.7×10²⁰ cm⁻³)", "note": "In TASK it mixes so much with the band that its mass is rough.", "HSE06": -0.054, "r²SCAN": -0.037, "TASK": -0.044, "LAK": -0.041}, {"member": "3.12% of the B sites (1.1×10²¹ cm⁻³)", "HSE06": -0.085, "r²SCAN": -0.06, "TASK": -0.073, "LAK": -0.067}, {"member": "6.25% of the B sites (2.3×10²¹ cm⁻³)", "note": "In HSE06, r²SCAN, TASK and LAK its effect on the Fermi level is uncertain.", "HSE06": -0.168, "r²SCAN": -0.111, "TASK": -0.138, "LAK": -0.128}], "agreement": {"margin": 0.01, "all methods": {"on_each_member's_sign": {"agree": 3, "disagree": 0}, "on_each_pair's_order": {"agree": 3, "disagree": 0}}, "r²SCAN against HSE06": {"on_each_member's_sign": {"agree": 3, "disagree": 0}, "on_each_pair's_order": {"agree": 3, "disagree": 0}, "mean_difference": 0.033, "mean_absolute_difference_as_percent_of_the_mean_size": 32.2, "mean_absolute_difference_in_changes_between_members_as_percent_of_their_mean_size": 35.1}, "TASK against HSE06": {"on_each_member's_sign": {"agree": 3, "disagree": 0}, "on_each_pair's_order": {"agree": 3, "disagree": 0}, "mean_difference": 0.0173, "mean_absolute_difference_as_percent_of_the_mean_size": 16.9, "mean_absolute_difference_in_changes_between_members_as_percent_of_their_mean_size": 17.5}, "LAK against HSE06": {"on_each_member's_sign": {"agree": 3, "disagree": 0}, "on_each_pair's_order": {"agree": 3, "disagree": 0}, "mean_difference": 0.0237, "mean_absolute_difference_as_percent_of_the_mean_size": 23.1, "mean_absolute_difference_in_changes_between_members_as_percent_of_their_mean_size": 23.7}}}, {"quantity": "the Fermi level's depth into the conduction band, in eV", "methods_and_checks": ["Plane-wave PAW calculations in VASP 6.6.1 (our patched build) of ordered supercells with the undoped lattice, on r²SCAN's structures (with rVV10 in a layered host), with no spin–orbit coupling. Our own script unfolds their bands onto the host's. The rise of the absorption edge, or of the Fermi level over the valence edge, missed our check: for 10 donors in oxides and GaN, HSE06's was always above the measured one, by a median of 0.24 eV, or 82%, and the meta-GGAs' by 0.23 to 0.29 eV. It had the right order in 39 of the 41 pairs of one lab's samples that differ by over 0.05 eV. Between two shapes of cell, for 120 donors and acceptors in r²SCAN, the dopant's effect on the Fermi level differed by a median of 0.006 eV (2% of its depth), and for one in ten by over 0.04 eV (9%). Its effect on the mass differed by under 4% of the mass for nine in ten."], "members": [{"member": "1.56% of the B sites (5.7×10²⁰ cm⁻³)", "note": "In TASK it mixes so much with the band that its mass is rough.", "HSE06": 0.172, "r²SCAN": 0.168, "TASK": 0.164, "LAK": 0.155}, {"member": "3.12% of the B sites (1.1×10²¹ cm⁻³)", "HSE06": 0.284, "r²SCAN": 0.279, "TASK": 0.282, "LAK": 0.265}, {"member": "6.25% of the B sites (2.3×10²¹ cm⁻³)", "note": "In HSE06, r²SCAN, TASK and LAK its effect on the Fermi level is uncertain.", "HSE06": 0.453, "r²SCAN": 0.437, "TASK": 0.462, "LAK": 0.434}], "agreement": {"margin": 0.03, "all methods": {"on_each_member's_sign": {"agree": 3, "disagree": 0}, "on_each_pair's_order": {"agree": 3, "disagree": 0}}, "r²SCAN against HSE06": {"on_each_member's_sign": {"agree": 3, "disagree": 0}, "on_each_pair's_order": {"agree": 3, "disagree": 0}, "mean_difference": -0.00833, "mean_absolute_difference_as_percent_of_the_mean_size": 2.8, "mean_absolute_difference_in_changes_between_members_as_percent_of_their_mean_size": 4.3}, "TASK against HSE06": {"on_each_member's_sign": {"agree": 3, "disagree": 0}, "on_each_pair's_order": {"agree": 3, "disagree": 0}, "mean_difference": -0.000333, "mean_absolute_difference_as_percent_of_the_mean_size": 2.1, "mean_absolute_difference_in_changes_between_members_as_percent_of_their_mean_size": 6.0}, "LAK against HSE06": {"on_each_member's_sign": {"agree": 3, "disagree": 0}, "on_each_pair's_order": {"agree": 3, "disagree": 0}, "mean_difference": -0.0183, "mean_absolute_difference_as_percent_of_the_mean_size": 6.1, "mean_absolute_difference_in_changes_between_members_as_percent_of_their_mean_size": 0.7}}}, {"quantity": "the electrons' optical mass, in free electron masses", "methods_and_checks": ["Plane-wave PAW calculations in VASP 6.6.1 (our patched build) of ordered supercells with the undoped lattice, on r²SCAN's structures (with rVV10 in a layered host), with no spin–orbit coupling. Our own script unfolds their bands onto the host's. The masses missed our check against measured plasma energies: for 10 pairs of host and dopant, HSE06's median error was 32%, and the meta-GGAs' 19 to 34%. In HSE06, Mo in In₂O₃ got no mass, and counts as a miss. P in Ge was within 1%, Sn in In₂O₃ about 10% too light, C in GaAs 45% too heavy, and Nb in SrTiO₃ 65% too light. Two labs' masses for Al in ZnO themselves differ by a factor of 1.8. Between two shapes of cell, for 120 donors and acceptors in r²SCAN, the dopant's effect on the Fermi level differed by a median of 0.006 eV (2% of its depth), and for one in ten by over 0.04 eV (9%). Its effect on the mass differed by under 4% of the mass for nine in ten."], "members": [{"member": "1.56% of the B sites (5.7×10²⁰ cm⁻³)", "note": "In TASK it mixes so much with the band that its mass is rough.", "HSE06": 0.324, "r²SCAN": 0.332, "TASK": 0.313, "LAK": 0.337}, {"member": "3.12% of the B sites (1.1×10²¹ cm⁻³)", "HSE06": 0.359, "r²SCAN": 0.368, "TASK": 0.357, "LAK": 0.387}, {"member": "6.25% of the B sites (2.3×10²¹ cm⁻³)", "note": "In HSE06, r²SCAN, TASK and LAK its effect on the Fermi level is uncertain.", "HSE06": 0.384, "r²SCAN": 0.402, "TASK": 0.385, "LAK": 0.417}], "agreement": {"margin": 0.03, "all methods": {"on_each_member's_sign": {"agree": 3, "disagree": 0}, "on_each_pair's_order": {"agree": 2, "disagree": 0, "too_close_to_tell": 1}}, "r²SCAN against HSE06": {"on_each_member's_sign": {"agree": 3, "disagree": 0}, "on_each_pair's_order": {"agree": 2, "disagree": 0, "too_close_to_tell": 1}, "mean_difference": 0.0117, "mean_absolute_difference_as_percent_of_the_mean_size": 3.3, "mean_absolute_difference_in_changes_between_members_as_percent_of_their_mean_size": 16.7}, "TASK against HSE06": {"on_each_member's_sign": {"agree": 3, "disagree": 0}, "on_each_pair's_order": {"agree": 2, "disagree": 0, "too_close_to_tell": 1}, "mean_difference": -0.004, "mean_absolute_difference_as_percent_of_the_mean_size": 1.3, "mean_absolute_difference_in_changes_between_members_as_percent_of_their_mean_size": 20.0}, "LAK against HSE06": {"on_each_member's_sign": {"agree": 3, "disagree": 0}, "on_each_pair's_order": {"agree": 2, "disagree": 0, "too_close_to_tell": 1}, "mean_difference": 0.0247, "mean_absolute_difference_as_percent_of_the_mean_size": 6.9, "mean_absolute_difference_in_changes_between_members_as_percent_of_their_mean_size": 33.3}}}, {"quantity": "the electrons' optical mass over that of the undoped host's rigid bands with as many, less one, in %"}, {"quantity": "the lattice's mean linear strain over the dopants' density, in Å³", "methods_and_checks": ["r²SCAN in VASP 6.6.1 (our patched build): the stress of an ordered supercell, relaxed at the undoped lattice, over the host's stiffness. Against measured lattices, for 17 dopants in Si, Ge, diamond, GaAs, GaSb and two oxides, the median error in the strain over the dopants' density was 0.25 Å³, or 9%, with every sign right, which passed our check. In those oxides, Nb's in SrTiO₃ was 1% too large, and Sn's in In₂O₃ 37% too small. It has no layered host."], "members": [{"member": "1.56% of the B sites (5.7×10²⁰ cm⁻³)", "note": "In TASK it mixes so much with the band that its mass is rough.", "r²SCAN": 5.17}, {"member": "3.12% of the B sites (1.1×10²¹ cm⁻³)", "r²SCAN": 5.18}, {"member": "6.25% of the B sites (2.3×10²¹ cm⁻³)", "note": "In HSE06, r²SCAN, TASK and LAK its effect on the Fermi level is uncertain.", "r²SCAN": 5.19}]}]}